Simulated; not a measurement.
{"formula": "ScZr2Bi", "space_group": "Cmcm", "property": "Bader charges", "method": {"name": "r²SCAN, with Bader's analysis of the density", "program": "our DFT code", "known_error": "In our tests on over 100 crystals, our DFT code's and VASP's mean charges of an element differed by 0.01 e in the median, and by about 0.3 e at most, in perchlorates, where our DFT code's match a calculation with all the electrons."}, "notes": ["Sites are numbered by element in the order of the structure's list, and are given only where an element's atoms differ by 0.05 e or more.", "A Bader charge is not an oxidation state: in a salt it's usually smaller, and in an alloy it also counts how the atoms share the space.", "Our own script averages the atoms' charges, and gives any maximum of the density on a bond between two like atoms of a non-metal or metalloid to those atoms.", "Electrons between the atoms, as in an electride, count as an atom's unless the density has a maximum there.", "The values leave out spin–orbit coupling."], "values": {"mean_charges_e": {"Sc": 1.39, "Zr": 0.24, "Bi": -1.87}, "charges_of_unlike_sites_e": {"Zr1": 0.21, "Zr2": 0.27}, "mean_basin_volumes_Å3": {"Sc": 14.2, "Zr": 21.7, "Bi": 40.1}}, "structure": {"cell": {"a": 4.31, "b": 20.961, "c": 4.32}, "sites": [["Sc", "4c", 0, 0.1894, 0.25], ["Zr", "4c", 0, 0.5547, 0.25], ["Zr", "4c", 0, 0.9445, 0.25], ["Bi", "4c", 0, 0.3314, 0.25]], "relaxed_in": "r²SCAN", "starting_structure": "a calculated one from the Alexandria database"}, "ground_state": {"method": "r²SCAN", "program": "our DFT code", "energy_above_hull_meV_per_atom": 0, "magnetic_order": "none"}, "run_times": {"this_property": ["Our DFT code, r²SCAN single point with Bader charges (8 atoms, 480 k-points): 54 s on 4 vCPUs (AMD EPYC)."]}}